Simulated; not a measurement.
{"formula": "MgZr3PdPt2Al2", "space_group": "Amm2", "property": "surface energy and work function", "of": {"face": "(0 1 0)", "terminations": ["MgZrPd, with Al at 1.61 Å beneath it as cut", "Al, with Pt at 0.50 Å beneath it as cut"]}, "method": {"name": "r²SCAN on a slab", "program": "dft", "known_error": "In our r²SCAN tests, work functions were 0.2 eV too low on average and up to 0.7 (37 faces of 16 crystals), and five elements' mean surface energies within 21% of measurement; compounds' are untested."}, "notes": ["The surface stress is rough: in our test on one face of a metal, it went from 0.8 to 1.9 N/m with the mesh and the thickness.", "The cut breaks 7.7 Mg–Zr (3.16 Å), 7.7 Pd–Al (2.54 Å), 7.7 Zr–Al (3.15 Å), 7.7 Zr–Pt (2.85 Å), 3.8 Mg–Al (3.17 Å), 3.8 Mg–Pt (2.80 Å) and 3.8 Zr–Pd (3.03 Å) bonds per nm², for the two new faces together.", "The slab's two sides differ, so its energy and stress are their means, and any pair of numbers is in the order of the terminations.", "The slab is bare and stoichiometric. A learned potential (PET-OMat) chose its cut and starting positions, from which r²SCAN relaxed it, with its middle held. A reconstruction may have been missed, and no other thickness was tried.", "The values leave out spin–orbit coupling."], "structure": {"cell": {"a": 3.593, "b": 12.532, "c": 7.24}, "sites": [["Mg", "2a", 0, 0, 0], ["Zr", "2b", 0.5, 0, 0.3425], ["Zr", "4e", 0.5, 0.2057, 0.9554], ["Pd", "2b", 0.5, 0, 0.7342], ["Pt", "4d", 0, 0.1687, 0.2532], ["Al", "4d", 0, 0.1287, 0.6229]], "relaxed_in": "r²SCAN", "starting_structure": "a calculated one from the Open Quantum Materials Database", "slab": {"atoms": 18, "thickness_A": 12.5, "surface_cell": {"a": 3.59, "b": 7.24, "gamma": 90.0}}}, "values": {"mean_surface_energy_J_per_m2": 1.87, "work_function_eV": [4.04, 4.59], "mean_tensile_surface_stress_averaged_over_directions_N_per_m": 1.3, "outer_atoms_move_out_from_slab_middle_A": [{"Mg": 0.34, "Zr": -0.28, "Pd": -0.18}, {"Al": -0.04}]}, "ground_state": {"method": "r²SCAN", "program": "dft", "energy_above_hull_meV_per_atom": 9, "magnetic_order": "none"}, "notes_on_the_results": {"notes": ["Another cut of this face gives 1.9 J/m²."]}, "run_times": {"this_property": ["The learned potential PET-OMat, first guess at the structure, which DFT may not use (9 atoms): 10 s on 4 vCPUs (AMD EPYC).", "The learned potential PET-OMat, screening and relaxations of candidate slabs, 3 runs (at most 112 atoms): from 36 s (1 face) to 3.6 min (12 faces) on 16 vCPUs (AMD EPYC), summing to 4.9 min.", "r²SCAN relaxation in a fixed cell, 5 runs (cell with vacuum): from 25 s (18 atoms, 55 k-points, 6 steps) to 94 s (45 atoms, 25 k-points, 6 steps) on 16 vCPUs, summing to 4.0 min.", "r²SCAN single point, 9 runs: from 21 s (18 atoms, 128 k-points, cell with vacuum) to 4.3 min (45 atoms, 49 k-points, cell with vacuum) on 16 vCPUs, summing to 8.5 min.", "Together these used 4.6 vCPU-hours.", "These runs were for 5 cuts of its faces together."]}}